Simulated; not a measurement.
{"formula": "Co3(PO4)2", "space_group": "P2_1/c", "property": "surface energy and band edges", "of": {"face": "(0 1 0)", "termination": "half a plane of Co, with O at 0.66 Å beneath it as cut"}, "method": {"name": "r²SCAN+U (U = 2.3 eV on Co) on a slab", "program": "dft"}, "notes": ["The cut leaves half of one plane on each side, and a face that ends in a whole plane can have very different values.", "The cut breaks 13.1 Co–O (1.98 to 2.18 Å) bonds per nm², for the two new faces together.", "In the slab, the orbitals that have a U started from the crystal's own filling. The free atoms were slightly shaken. The outer ions' other fillings weren't searched, and one may lie lower.", "The slab is bare and stoichiometric. A learned potential (PET-OMat) chose its cut and starting positions, from which r²SCAN+U relaxed it.", "The remaining notes are on the crystal's structure and ground state.", "In our tests on oxides, the gap in r²SCAN with a U missed measured ones by 0.5 eV on average, and was about as often too wide as too narrow.", "r²SCAN+U can choose the wrong magnetic order, or give one to a crystal that really has none."], "caution": "Some of these results are doubtful; see the notes after them.", "structure": {"cell": {"a": 5.064, "b": 8.371, "c": 8.798, "beta": 120.79}, "sites": [["Co", "2a", 0, 0, 0], ["Co", "4e", 0.0195, 0.1395, 0.6147], ["P", "4e", 0.3425, 0.6944, 0.3027], ["O", "4e", 0.1955, 0.6371, 0.7441], ["O", "4e", 0.1889, 0.5795, 0.1431], ["O", "4e", 0.2767, 0.6432, 0.4472], ["O", "4e", 0.3102, 0.1951, 0.1267]], "relaxed_in": "r²SCAN+U (U = 2.3 eV on Co)", "starting_structure": "a measured one from the Crystallography Open Database", "slab": {"atoms": 104, "thickness_A": 16.7, "surface_cell": {"a": 8.8, "b": 9.42, "gamma": 112.5}}}, "values": {"surface_energy_J_per_m2": null, "ionisation_energy_eV": null, "electron_affinity_eV": null}, "ground_state": {"method": "r²SCAN+U", "program": "dft", "energy_above_hull_meV_per_atom": 0, "magnetic_order": "antiferromagnetic"}, "notes_on_the_results": {"notes": ["The slab, or the cell that it's set against, may not have kept the crystal's state of spins and orbitals. More than 3.5 Å below the face, neighbouring atoms move 0.6 Å against each other as the slab relaxes, so it may no longer be a piece of this crystal. So its figures are unreliable, and none is given as a value."], "on_the_method": {"known_error": "None applies, since it gives no value."}}, "run_times": {"this_property": ["The learned potential PET-OMat, first guess at the structure, which DFT may not use (52 atoms): 14 s on 4 vCPUs (Intel Xeon).", "The learned potential PET-OMat, screening and relaxations of candidate slabs, 6 runs: from 9 s (at most 96 atoms) to 20 min (at most 200 atoms, 12 faces) on 16 vCPUs, summing to 28 min.", "r²SCAN+U relaxation in a fixed cell, 8 runs (spin-polarised): from 2.2 min (52 atoms, 20 k-points, 6 steps) to 22 min (104 atoms, 4 k-points, cell with vacuum, 28 steps) on 16 vCPUs (Intel Xeon), summing to 89 min.", "r²SCAN+U single point, 10 runs (spin-polarised): from 29 s (52 atoms, 20 k-points) to 5.2 min (156 atoms, 6 k-points, cell with vacuum) on 16 vCPUs (Intel Xeon), summing to 26 min.", "r²SCAN+U single point with band energies, 4 runs (spin-polarised): from 23 s (52 atoms, 12 k-points, bands at 1 k-point) to 18 min (156 atoms, 6 k-points, bands at 17 k-points, cell with vacuum) on 16 vCPUs (Intel Xeon), summing to 32 min.", "HSE06 single point (52 atoms, 12 k-points, spin-polarised): 86 s on 16 vCPUs (AMD EPYC).", "HSE06 single point (104 atoms, 2 k-points, spin-polarised, cell with vacuum): 2.5 h on 32 vCPUs (AMD EPYC).", "HSE06 single point, with its SCF unconverged (104 atoms, 4 k-points, spin-polarised, cell with vacuum): 65 min on 32 vCPUs (Intel Xeon).", "HSE06 single point, unfinished (104 atoms, 4 k-points, spin-polarised, cell with vacuum): 20 h on 32 vCPUs (Intel Xeon).", "Together these used 802 vCPU-hours.", "These runs were for 3 cuts of its faces together."]}}